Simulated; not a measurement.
{"formula": "LiBa2ReO6", "space_group": "Fm-3m", "property": "Seebeck coefficient against doping and temperature", "of": {"carriers": "electrons"}, "method": {"name": "Boltzmann equation at a constant relaxation time, on HSE06's bands with spin–orbit coupling, as our own script fitted them to its levels and r²SCAN's", "program": "The DFT code and BoltzTraP2 26.3.1", "known_error": "In our only tests with gaps over 1 eV in r²SCAN, on three oxides and TiCoSb, whose gaps reach 2.2 eV, it fell short of all 14 measured coefficients, typically by a third."}, "notes": ["BoltzTraP2 interpolated the bands from 59 k-points that symmetry leaves distinct, and misses further points near the edges by about 1 meV.", "Each mass is that of one parabolic band with as many electrons and the same conductivity or Seebeck coefficient.", "While one sign of carrier conducts, the coefficient depends on how the relaxation time changes with energy, and not on its length. The second set of values has scattering in proportion to the density of states, which in doped crystals missed measurements by more, nearly always falling short, and sometimes had the wrong sign.", "The highest power factor is sought among the dopings of 10¹⁷ to 10²¹ per cm³ that give the coefficient the carriers' own sign, and leave the Fermi level within 0.5 eV of the gap.", "Doping only moves the Fermi level in the static crystal's bands, which is crude at 10²¹ per cm³. Phonon drag and polarons are left out, and whether the crystal can be so doped or so heated isn't calculated.", "The remaining notes are on the crystal's structure and ground state.", "The gap in r²SCAN is typically 20 to 30% too narrow, by our tests."], "values": {"net_doping_per_cm3": [1e+18, 1e+19, 1e+20, 1e+21], "seebeck_coefficient_microvolt_per_K": {"300 K": [-603, -406, -215, -71], "600 K": [-693, -495, -299, -122], "900 K": [-738, -540, -343, -152]}, "seebeck_coefficient_with_scattering_by_density_of_states_microvolt_per_K": {"300 K": [-549, -352, -167, -37], "600 K": [-638, -440, -245, -74], "900 K": [-686, -487, -290, -103]}, "conductivity_over_relaxation_time_1e18_per_ohm_m_s": {"300 K": [0.025, 0.25, 2.5, 22], "600 K": [0.023, 0.23, 2.2, 20], "900 K": [0.019, 0.19, 1.9, 17]}, "fermi_level_above_the_conduction_band_bottom_eV": {"300 K": [-0.12, -0.06, 0.01, 0.14], "600 K": [-0.29, -0.17, -0.05, 0.12], "900 K": [-0.49, -0.31, -0.13, 0.08]}, "conductivity_mass_in_electron_masses": {"300 K": [1.1, 1.1, 1.1, 1.3], "600 K": [1.2, 1.3, 1.3, 1.4], "900 K": [1.5, 1.5, 1.5, 1.7]}, "seebeck_mass_in_electron_masses": {"300 K": [2.3, 2.3, 2.4, 2.4], "600 K": [2.4, 2.4, 2.4, 2.3], "900 K": [2.2, 2.2, 2.2, 2.1]}, "highest_power_factor_over_relaxation_time_1e10_W_per_m_K2_s": {"300 K": 13, "600 K": 31, "900 K": 40}, "doping_at_that_power_factor_per_cm3": {"300 K": 3e+20, "600 K": 6e+20, "900 K": 7e+20}, "seebeck_coefficient_at_that_power_factor_microvolt_per_K": {"300 K": -137, "600 K": -157, "900 K": -180}, "gap_of_these_bands_eV": 3.22}, "structure": {"cell": {"a": 8.123}, "sites": [["Li", "4a", 0, 0, 0], ["Ba", "8c", 0.25, 0.25, 0.25], ["Re", "4b", 0.5, 0.5, 0.5], ["O", "24e", 0.2685, 0, 0]], "relaxed_in": "r²SCAN", "starting_structure": "a calculated one from the Materials Project"}, "ground_state": {"method": "r²SCAN", "program": "dft", "energy_above_hull_meV_per_atom": 0, "magnetic_order": "none"}, "notes_on_the_results": {"notes": ["The bands are r²SCAN's, corrected by a fit to HSE06's own levels at 52 k-points. Near the edges the fit misses a point that is left out of it by about 2 meV, on average.", "The bands have a gap of 3.22 eV, against a gap of 2.28 eV in r²SCAN with spin–orbit coupling.", "Within 0.3 eV of their bottom, the conduction bands have minima at X (3 valleys). Valleys with a barrier of under 15 meV between them count as one."]}, "run_times": {"this_property": ["r²SCAN+SOC single point with band energies, 3 runs (10 atoms, 4×4×4 k-mesh): from 9 s (bands at 4 k-points) to 15 s (bands at 5 k-points) on 4 vCPUs, summing to 39 s.", "r²SCAN+SOC single point with band energies (10 atoms, 4×4×4 k-mesh, bands at 66 k-points): 11 s on 16 vCPUs (AMD EPYC).", "Gaussian-process model of a hybrid's correction to the bands, 3 runs: 1 to 2 s each on 4 vCPUs (Intel Xeon), summing to 4 s.", "HSE06+SOC single point with band energies, 2 runs (10 atoms, 3×3×3 k-mesh, light settings): 28 s (bands at 28 k-points) and 40 s (bands at 20 k-points) on 16 vCPUs (AMD EPYC).", "BoltzTraP2, band interpolation and Boltzmann transport (10 atoms, 10 bands, 59 irreducible k-points): 7 s on 4 vCPUs (Intel Xeon).", "BoltzTraP2, band interpolation and search for valleys (10 atoms, 10 bands, 59 irreducible k-points): 3 s on 4 vCPUs (Intel Xeon).", "Together these used 25 vCPU-minutes."]}}